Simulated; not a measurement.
{"formula": "Mg2SeS", "space_group": "P3m1", "property": "thermal expansion", "method": {"name": "the quasi-harmonic approximation to first order (Grüneisen's relation), by finite displacements in r²SCAN", "program": "The DFT code for the forces and stresses, with our own scripts for the phonons and their sums", "known_error": "In our test of r²SCAN on 31 insulators without moments, mostly simple and all bonded in three dimensions, the mean coefficient near 300 K was typically 9% from the measured one, and nine in ten were within 20%, while the seven whose axes were compared, all uniaxial, were typically 1 × 10⁻⁶/K off along an axis and 4 at worst, which a crystal that expands more may exceed."}, "notes": ["The phonons are frozen waves at 5 special wavevectors, in supercells of up to 16 atoms, with the crystal pulled and pushed by up to 0.8%.", "The modes and the stiffness are kept as at 0 K, so above 300 K a real crystal's coefficient usually rises further than these do.", "The full quasi-harmonic approximation, which lets the crystal soften as it swells and here, as a simplification, takes each frequency as a straight line in the strain, tends to overshoot in insulators.", "The listed modes are at the volume of 0 K, and their Grüneisen parameters are for pressure from all sides. A single mode's is less sure than a group's, above all at a low frequency.", "Left out are defects, melting and other changes of phase, and any anharmonicity beyond the modes' shift with strain.", "A mean coefficient is over the directions, and at one temperature unless a range is named. The bulk moduli are Reuss's bound. Those at 0 and 300 K are the static lattice's at those temperatures' volumes, so they have only the softening that comes from swelling. The modes are grouped by frequency, and their Grüneisen parameters are weighted by heat capacity. Those, the thermal pressures and any compliances are at the volume of 0 K with zero-point motion, and the mean coefficient is the thermal pressure over three times the modulus there.", "Wavevectors q are in the reciprocal axes of the conventional cell.", "The remaining notes are on the crystal's structure and ground state.", "The gap in r²SCAN is typically 20 to 30% too narrow, by our tests."], "caution": "Some of these results are doubtful; see the notes after them.", "values": {"mean_linear_expansion_at_300_K_1e-6_per_K": 5.7, "expansion_by_axis_at_300_K_1e-6_per_K": {"a": 6.8, "b": 6.8, "c": 3.4}, "thermal_pressure_by_axis_at_300_K_MPa_per_K": {"a": 0.98, "b": 0.98, "c": 0.78}, "compliances_at_0_K_per_TPa": {"S11 + S12": 11.1, "S13": -5.06, "S33": 17.0}, "mean_linear_expansion_by_temperature_1e-6_per_K": {"100 K": null, "200 K": 4.3, "300 K": 5.7, "400 K": 6.3, "500 K": 6.5, "700 K": 6.8, "1000 K": 6.9, "1300 K": 7.0}, "mean_linear_expansion_from_300_to_1000_K_1e-6_per_K": 6.6, "fully_quasi_harmonic_expansion_at_300_K_1e-6_per_K": 5.8, "mean_gruneisen_parameter_at_300_K": 0.6, "mean_frequency_by_third_of_the_modes_cm-1": {"lowest": 93, "middle": 236, "highest": 322}, "gruneisen_parameter_by_third_of_the_modes": {"lowest": -0.8, "middle": 1.2, "highest": 1.5}, "part_of_mean_expansion_by_third_of_the_modes_1e-6_per_K": {"lowest": -2.7, "middle": 3.9, "highest": 4.4}, "thermal_pressure_at_300_K_MPa_per_K": 0.9, "zero_point_swelling_percent_of_volume": 0.56, "volume_at_300_K_Å3_per_atom": 24.63, "density_at_300_K_g_per_cm3": 2.69, "static_bulk_modulus_GPa": 54, "bulk_modulus_at_0_K_GPa": 53, "bulk_modulus_at_300_K_GPa": 53, "heat_capacity_at_constant_pressure_at_300_K_J_per_K_mol_atoms": 22.5, "specific_heat_at_300_K_J_per_g_K": 0.565, "calculated_wavevectors": [{"at": "q = (0, 0, 1/4)", "percent_of_zone": 6.2, "modes_as_cm-1_and_gruneisen_parameter": [[30, -0.8], [30, -0.8], [69, 1.0], [74, -1.1], [74, -1.1], [195, 0.84], [285, 1.51], [285, 1.51], [311, 1.88], [311, 1.88], [315, 1.02], [391, 1.0]]}, {"at": "q = (1/4, 0, 1/4)", "percent_of_zone": 18.8, "modes_as_cm-1_and_gruneisen_parameter": [[59, -1.0], [62, -1.1], [99, -0.9], [112, 0.1], [155, 0.6], [194, 1.02], [271, 1.56], [283, 1.61], [305, 1.57], [307, 1.99], [333, 1.29], [369, 1.12]]}, {"at": "q = (0, 1/4, 1/4)", "percent_of_zone": 18.8, "modes_as_cm-1_and_gruneisen_parameter": [[57, -1.2], [61, -1.3], [101, -0.8], [112, 0.3], [155, 0.5], [194, 1.07], [273, 1.53], [284, 1.59], [304, 1.57], [307, 2.01], [331, 1.34], [371, 1.1]]}, {"at": "q = (1/2, 0, 1/4)", "percent_of_zone": 18.8, "modes_as_cm-1_and_gruneisen_parameter": [[70, -1.5], [84, -1.0], [116, -0.6], [117, -1.1], [194, 0.85], [232, 1.14], [283, 1.68], [284, 1.72], [304, 2.12], [308, 1.53], [319, 1.21], [337, 1.22]]}, {"at": "q = (1/4, 1/4, 1/4)", "percent_of_zone": 37.5, "modes_as_cm-1_and_gruneisen_parameter": [[79, -1.2], [99, -0.5], [112, -0.5], [152, -0.4], [184, 0.85], [221, 1.12], [271, 1.7], [288, 1.68], [301, 1.48], [309, 1.94], [319, 1.55], [334, 1.21]]}]}, "structure": {"cell": {"a": 4.123, "c": 6.64}, "sites": [["Mg", "1a", 0, 0, 0], ["Mg", "1b", "1/3", "2/3", 0.4769], ["Se", "1a", 0, 0, 0.6111], ["S", "1b", "1/3", "2/3", 0.1073]], "relaxed_in": "r²SCAN", "starting_structure": "a calculated one from the Open Quantum Materials Database"}, "ground_state": {"method": "r²SCAN", "program": "dft", "energy_above_hull_meV_per_atom": 21, "magnetic_order": "none"}, "notes_on_the_results": {"notes": ["As a check, a set that samples the zone more coarsely (one special wavevector, in a supercell of 16 atoms) gives a mean coefficient of 5.9 × 10⁻⁶/K and a mean Grüneisen parameter of 0.62, both at 300 K. Along an axis the two sets' coefficients differ by up to 0.8 × 10⁻⁶/K. Both sets were chosen by the learned potentials PET-OMAD and PET-MAD, which give 5.1 and 5.0 × 10⁻⁶/K for the mean coefficient at 300 K, on structures that the potentials relaxed and DFT didn't.", "At 100 K these wavevectors give a mean coefficient of 0.5 × 10⁻⁶/K, which may be far off and isn't counted as a result, since they stand poorly for the lowest modes.", "In the coarser set of wavevectors, the Grüneisen parameters of the groups of modes differ by up to 0.09, and their mean frequencies by up to 7%.", "Modes with a negative Grüneisen parameter, which stiffen as the crystal swells, take 2.8 × 10⁻⁶/K from the mean coefficient, which is 33% of what the rest adds. In the coarser set that share is 28%. They lie at 84 cm⁻¹ on average, with 49% of their kinetic energy on Se.", "In DFT the crystal has no imaginary mode at the wavevectors that were calculated for these numbers, near the volume that zero-point motion gives it. It is stable throughout the zone in the learned potentials PET-OMAD, PET-MAD and PET-OMat, on structures that the potentials relaxed and DFT didn't.", "A separate calculation of its harmonic spectrum, by frozen waves, found no imaginary mode at its own wavevectors."]}, "run_times": {"this_property": ["The learned potential PET-OMAD, relaxation, and quasi-harmonic phonons in supercells (4-atom unit cell): 71 s on 4 vCPUs (AMD EPYC).", "The learned potential PET-MAD, relaxation, and quasi-harmonic phonons in supercells (4-atom unit cell): 95 s on 4 vCPUs (AMD EPYC).", "The learned potential PET-OMat, relaxation, and quasi-harmonic phonons in supercells (4-atom unit cell): 72 s on 4 vCPUs (AMD EPYC).", "r²SCAN single point, 208 runs: from 5 s (4 atoms, 288 k-points) to 54 s (16 atoms, 36 k-points) on 4 vCPUs (Intel Xeon), summing to 91 min.", "Together these used 6.3 vCPU-hours."]}}